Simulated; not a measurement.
{"molecule": "Ni(vtms)(CO)3", "what": "The cross section and rate for the ionisation of tricarbonyl(vinyltrimethylsilane)nickel by electrons, with its polarisability, in the gas", "formula": "C8H12NiO3Si", "ligands": {"vtms": "vinyltrimethylsilane", "CO": "carbonyl"}, "about": "Each species is calculated as one molecule in vacuum, in its lowest form found. Molecules are chosen to fill series, and some have never been made.", "series": ["The ions of Ni(CO)3L (L neutral), in the gas"], "method": {"structure": "The lowest form found of the neutral, a singlet, from starts that the learned potential OrbMol-v2 proposed. It was relaxed in ωB97X-D3(BJ), in PySCF.", "cross_section": "The binary-encounter-Bethe (BEB) model of Kim and Rudd (Phys. Rev. A 50, 3954), a formula with no fitted constant, on the binding and kinetic energies of Hartree–Fock orbitals from PySCF 2.15.1. Those are in def2-TZVP. The level with the largest share (73%) of the orbital that ωB97X-D3(BJ)'s ion lacks is moved to ωB97M-V's vertical ionisation energy, as is any that lies above that, and the others keep Hartree–Fock's energies, which are often too deep. The rates depend strongly on those levels, so they're rougher than the peak. It's the total over all the ions that a collision gives, but leaves out excitation followed by autoionisation. Orbitals of like energies are listed together. Atoms beyond Ne have that basis uncontracted, and SBKJC core potentials, after Huo and Kim (Chem. Phys. Lett. 319, 576). Ionisation from those cores is left out.", "on_G₀W₀'s_levels": "The same sum, on ωB97X-D3(BJ)'s orbitals in that basis, with their binding energies from PySCF's G₀W₀ (density-fitted, by analytic continuation), and with no level moved. Each estimates a band of the photoelectron spectrum, without spin–orbit coupling, though beyond about 20 eV a real band often breaks up into satellites. Levels that DFT puts deeper than 40 eV only keep DFT's energies, and are marked so. A level's make-up is Löwdin's, in the free atoms' orbitals.", "dipole_and_polarisability": "ωB97M-V without its VV10 term, in PySCF, with all electrons in x2c-TZVPPall and diffuse functions. The polarisability is the electronic part alone, from the dipole in small static fields."}, "checks_against_measurements": ["On 1 measured peak cross section of a transition metal's compound, BEB on Hartree–Fock's levels is off by 0.30 Å² (2.0%), but that is too few to judge. BEB on G₀W₀'s levels is off by 9.7%.", "The rates, and the cross sections away from the peak, aren't checked.", "On 23 measured first photoelectron bands of transition metals' compounds (mostly closed shells), G₀W₀ is off by a mean of 0.25 eV (2.6%) and at most 0.7 eV, which passes the limit of 5% that was set beforehand. Their deeper levels aren't checked.", "On 16 measured polarisabilities (of hydrides, halides, three metallocenes and OsO4), ωB97M-V is off by a mean of 0.31 Å³ (3.6%), which passes the limit of 6% that was set beforehand, as do its trends. It had no case like this one, so this counts as unchecked."], "doubts": ["Some of these results are doubtful; see the notes after them."], "vertical_ionisation_energy_eV": {"ωB97M-V": 7.52, "PBE0-D3(BJ)": 7.62, "r²SCAN-D4": 8.09, "B2GP-PLYP-D3(BJ)": 9.63}, "Hartree–Fock_orbitals_[binding_eV,kinetic_eV,electrons]": [[9.3, 144.0, 2], [9.7, 117.5, 2], [10.3, 160.2, 2, "moved to the ionisation energy"], [11.6, 146.0, 2], [11.8, 104.2, 2], [11.9, 40.8, 2], [12.1, 62.9, 2], [12.3, 173.9, 2], [12.6, 89.2, 2], [14.6, 26.9, 6], [14.9, 29.5, 2], [15.3, 25.4, 4], [15.9, 26.8, 2], [16.7, 40.0, 2], [17.1, 69.9, 4], [17.2, 57.8, 4], [17.3, 47.3, 2], [17.5, 53.8, 6], [18.0, 26.1, 2], [18.4, 49.0, 2], [21.6, 57.6, 2], [21.9, 47.7, 2], [21.9, 68.3, 4], [25.1, 32.9, 4], [26.3, 29.3, 2], [28.4, 37.7, 2], [41.0, 77.8, 6], [85.3, 125.8, 6], [131.2, 66.3, 2], [306.9, 436.0, 16], [562.0, 794.4, 6]], "BEB_cross_section_Å²": {"8 eV": 0.0329, "10 eV": 0.235, "12 eV": 0.625, "15 eV": 1.96, "20 eV": 6.35, "30 eV": 14.5, "50 eV": 22.5, "70 eV": 25.1, "100 eV": 25.5, "200 eV": 21.9, "500 eV": 13.7, "1000 eV": 8.59}, "its_peak": {"eV": 91, "Å²": 25.6}, "BEB_rate_coefficient_for_Maxwellian_electrons_m³_per_s": {"kT = 2 eV": {"value": 4.4e-16, "with_the_methods'_highest_and_lowest_ionisation_energies": [3e-16, 4.4e-16]}, "kT = 3 eV": {"value": 3.4e-15, "with_the_methods'_highest_and_lowest_ionisation_energies": [2.8e-15, 3.4e-15]}, "kT = 5 eV": {"value": 2.4e-14, "with_the_methods'_highest_and_lowest_ionisation_energies": [2.2e-14, 2.4e-14]}, "kT = 10 eV": {"value": 1.4e-13, "with_the_methods'_highest_and_lowest_ionisation_energies": [1.4e-13, 1.4e-13]}}, "on_G₀W₀'s_levels": {"G₀W₀_levels_[binding_eV,kinetic_eV,electrons,make-up]": [[7.8, 169.3, 2, "62% Ni 3d"], [8.1, 150.1, 4, "54% Ni 3d, 27% C 2p"], [8.9, 196.2, 4, "82% Ni 3d"], [10.6, 55.1, 2, "62% C 2p"], [11.0, 31.0, 2, "68% C 2p"], [11.0, 39.3, 2, "58% C 2p"], [11.2, 66.9, 2, "66% C 2p, 21% Ni 3d"], [13.7, 28.5, 8, "58% C 2p, 38% H 1s"], [14.3, 26.5, 4, "58% C 2p, 32% H 1s"], [14.6, 68.7, 2, "34% C 2p, 24% C 2s"], [14.6, 78.1, 2, "29% C 2s, 25% C 2p"], [14.7, 27.9, 2, "59% C 2p, 25% H 1s"], [15.2, 46.3, 2, "47% C 2p, 21% O 2p"], [15.8, 47.1, 2, "50% O 2p, 38% C 2p"], [15.8, 54.3, 10, "64% O 2p, 31% C 2p"], [16.2, 52.5, 2, "36% O 2p, 27% C 2p"], [16.4, 25.9, 2, "63% C 2p"], [18.8, 71.7, 4, "54% O 2p"], [19.1, 61.4, 2, "37% O 2p, 27% C 2s"], [19.3, 35.0, 2, "34% C 2s, 28% C 2p"], [22.1, 33.8, 4, "51% C 2s, 37% H 1s"], [23.0, 29.6, 2, "49% C 2s, 32% H 1s"], [24.3, 38.0, 2, "62% C 2s"], [34.8, 78.9, 6, "58% O 2s"], [73.8, 125.7, 6, "99% Ni 3p", "DFT's"], [114.7, 66.1, 2, "97% Ni 3s", "DFT's"], [280.7, 435.4, 16, "99% C 1s", "DFT's"], [525.3, 793.7, 6, "100% O 1s", "DFT's"]], "BEB_cross_section_Å²": {"8 eV": 0.0142, "10 eV": 0.494, "12 eV": 1.42, "15 eV": 3.66, "20 eV": 9.81, "30 eV": 19.5, "50 eV": 28.1, "70 eV": 30.5, "100 eV": 30.5, "200 eV": 25.6, "500 eV": 15.9, "1000 eV": 9.86}, "its_peak": {"eV": 84, "Å²": 30.8}, "BEB_rate_coefficient_for_Maxwellian_electrons_m³_per_s": {"kT = 2 eV": 8.2e-16, "kT = 3 eV": 5.9e-15, "kT = 5 eV": 3.7e-14, "kT = 10 eV": 2e-13}, "agreement": "Its first level, at 7.77 eV, is 3% above ωB97M-V's vertical ionisation energy. Its peak is 20% above that on Hartree–Fock's levels, and its rate at kT = 3 eV is 71% above theirs."}, "in_ωB97M-V": {"dipole_moment_D": 1.69, "mean_polarisability_Å³": 23.4}, "atoms_in_ωB97X-D3(BJ)_Å": "Ni 0.000 0.000 0.000; C -0.480 1.521 -1.431; C -1.625 1.204 -0.729; Si -3.002 0.127 -1.406; C -3.482 -1.243 -0.225; C -2.512 -0.575 -3.070; C -4.487 1.250 -1.637; H -0.275 1.072 -2.407; H 0.112 2.408 -1.186; H -1.882 1.864 0.109; H -3.703 -0.844 0.777; H -4.389 -1.753 -0.589; H -2.687 -1.997 -0.120; H -3.345 -1.176 -3.471; H -2.306 0.230 -3.793; H -1.629 -1.229 -3.024; H -5.344 0.693 -2.049; H -4.805 1.690 -0.677; H -4.256 2.077 -2.327; C -0.788 -0.291 1.607; O -1.273 -0.472 2.622; C 0.112 -1.585 -0.934; O 0.239 -2.595 -1.445; C 1.682 0.639 0.272; O 2.738 1.028 0.448", "notes_on_the_results": {"doubts": ["The double hybrid lies 1.54 eV outside the other functionals' range for the vertical ionisation energy. Either side may be wrong, as where one determinant describes a species badly."]}, "run_times": ["ωB97X-D3(BJ) relaxations of a neutral species, with its vibrations, and its single points in four functionals and with spin–orbit coupling, and its ions at that structure, its Hartree–Fock orbitals and its dipole in small fields, in PySCF (25 atoms): 1,730 s on 16 vCPUs (AMD EPYC).", "ωB97X-D3(BJ) single points of a neutral and its cation, with the neutral's Hartree–Fock orbitals and G0W0 levels, in PySCF (25 atoms): 544 s on 16 vCPUs (Intel Xeon)."]}